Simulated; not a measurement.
{"formula": "AgFeGe2O6", "space_group": "C2/c", "property": "band gap and magnetic moments under pressure", "method": {"name": "r²SCAN+U (U = 2.5 eV on Fe), from cells of slightly less and more volume with the shape and atoms relaxed, at 0 K", "program": "dft", "known_error": "In our tests of r²SCAN on nine mostly stiff crystals without moments, the gap's dE/d ln V was on average 1.0 eV from the measured one and its dE/dP 7 meV per GPa, though a soft crystal's error per GPa can be many times that, and those tests say nothing of a magnet's slopes."}, "notes": ["The remaining notes are on the crystal's structure and ground state.", "In our tests on oxides, the gap in r²SCAN with a U missed measured ones by 0.5 eV on average, and was about as often too wide as too narrow.", "r²SCAN+U can choose the wrong magnetic order, or give one to a crystal that really has none."], "caution": "Some of these results are doubtful; see the notes after them.", "values": {"gap_slope_with_pressure_meV_per_GPa": 0.6, "gap_slope_with_log_volume_eV": -0.06, "least_direct_gap_slope_with_log_volume_eV": 0.17, "log_moment_slope_with_log_volume": 0.06, "hydrostatic_bulk_modulus_GPa": 110}, "structure": {"cell": {"a": 10.088, "b": 9.043, "c": 5.552, "beta": 107.34}, "sites": [["Ag", "4e", 0, 0.2027, 0.25], ["Fe", "4e", 0, 0.5998, 0.25], ["Ge", "8f", 0.214, 0.0931, 0.7789], ["O", "8f", 0.1047, 0.426, 0.1277], ["O", "8f", 0.1412, -0.0003, 0.9874], ["O", "8f", 0.1482, 0.2703, 0.7232]], "relaxed_in": "r²SCAN+U (U = 2.5 eV on Fe)", "starting_structure": "a calculated one from the Open Quantum Materials Database"}, "ground_state": {"method": "r²SCAN+U", "program": "dft", "energy_above_hull_meV_per_atom": 28, "band_gap_eV": 2.19, "magnetic_order": "antiferromagnetic"}, "notes_on_the_results": {"notes": ["With 2% less and more volume (steps of 0.02 in ln V), and the shape and atoms relaxed, in the same magnetic order, the pressure changes by +2.27 and −2.14 GPa, which is a bulk modulus of 110 GPa. Each 1% of volume changes a by 0.38%, b by 0.31% and c by 0.41%, and the angles too.", "The r²SCAN+U gap changes by −1 meV when squeezed and by −3 meV when stretched, so dE/d ln V is −0.06 eV and dE/dP is 0.6 meV per GPa. The two sides differ, so that slope is rough.", "The least direct gap changes by −5 meV when squeezed and by +2 meV when stretched, so its dE/d ln V is 0.17 eV and its dE/dP is −1.5 meV per GPa. The two sides differ, so that slope is rough.", "The integral of the spin density's size, which is 0.48 μB per atom, changes by −0.12% when squeezed and by +0.13% when stretched, so d ln m/d ln V is 0.06.", "A slope of under 1 eV in the volume is within the method's error, so even its sign is unsure."]}, "run_times": {"this_property": ["r²SCAN+U relaxation in a fixed cell, 9 runs (40 atoms, 84 k-points, spin-polarised): from 60 s (3 steps) to 2.2 min (6 steps) on 16 vCPUs (AMD EPYC), summing to 14 min.", "r²SCAN+U single point with band energies, 3 runs (40 atoms, 84 k-points, bands at 57 k-points, spin-polarised): 52 to 73 s each on 16 vCPUs (AMD EPYC), summing to 3.2 min.", "Together these used 4.6 vCPU-hours."]}}